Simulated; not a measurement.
{"material": "amorphous SiO₂/largely crystalline HfO₂ with an oxide layer of Sm", "family": "dipole layers between amorphous silica and largely crystalline hafnia", "design": {"dopant": "Sm", "codopant": null, "share": 50}, "added_cations_1e14_per_cm2": {"Sm": 7.26}, "method": "Learned potentials made this structure. NEP89 quenched the two films, and PET-MAD relaxed them, and then, with every mass set to 25 u, melted the middle of the stack at 5000 K, held it at 3200 K for 4.5 ps, cooled it to 1400 K in 9 ps and then to 100 K, and relaxed it. r²SCAN in our DFT code at 500 eV (PAW, Γ point, dipole correction) then relaxed it for up to 12 steps, towards 0.12 eV/Å. Atoms tagged 0 stayed where the potentials put them, and those tagged 2 moved as one body. The undoped stacks' and crystalline oxides' values were calculated beforehand in our DFT code, with the same PAW files. A threshold shift is the vacuum step of a blank, which is the same stack with a layer of HfO₂, less this stack's. The learned potential is poor for open 4f shells, so it melted Y in place of Sm, and only the DFT relaxation tells the two apart. There Sm is trivalent, with its 4f electrons held in the core, so their levels are left out of the gap.", "check_against_measurements": "This method missed its check: for six elements, differences between mean shifts were 0.32 V off, where 0.25 was allowed and predicting no change gives 0.44. That supports a large change's direction, and not its size. The other quantities are unchecked. No measured shift was compared for Sm.", "limits": "There is no silicon channel, gate metal or fixed charge, and the layer was put at the interface by hand. The potentials have no explicit long-range electrostatics. PET-MAD's energies favour large dipoles more than r²SCAN's do, so it probably exaggerates differences between layers. The slab's free faces can set its gap. The melt's height is fixed by an assumed volume for each oxide, which the added thickness mostly repeats.", "note": "This is one small glass. Its step scatters from glass to glass by 0.6 to 1.2 V, depending on the layer, so only the mean of many is a prediction. A state's shares are as our DFT code divides it among the atoms, and another division would give other shares.", "caution": "Some of these results are doubtful; see the notes after them.", "zero_of_the_shifts": "The blank only adds HfO₂ to HfO₂, which should shift nothing, yet its vacuum step lies 0.26 ± 0.05 V from that of the stack with no layer, for an unknown cause. So the zero of these shifts is unsure by about that much, and those from the blank were mostly more negative than the measured ones.", "threshold_shift_of_all_cells_V": {"mean": -0.612, "standard_error": 0.08, "cells": 127, "mean_from_the_stack_with_no_layer": -0.344}, "r2SCAN": {"vacuum_step_hafnia_less_silica_eV": -0.958, "slab_gap_eV": 4.039, "highest_filled_state_shares": {"O": 0.95, "Si": 0.0, "Hf": 0.05, "Sm": 0.0}, "lowest_empty_state_shares": {"O": 0.42, "Si": 0.0, "Hf": 0.31, "Sm": 0.26}, "threshold_shift_V": -0.465, "largest_force_left_eV_per_angstrom": 0.065, "dopants": {"Sm": {"effective_coordination_number": 5.67, "oxygen_bond_angstrom": 2.344, "share_of_its_oxygens_on_Si": 0.45, "share_of_its_oxygens_on_Hf": 0.58}}, "Si_O_Si_bridges": 42, "oxygens_on_one_Si": 12, "O_O_bonds": 0}, "structure_from_the_learned_potentials": {"cell_angstrom": [10.5, 10.5, 29.0], "elements": "O O Si O O O O O O Si Si O Si Si Si O O O Si O O O Si O O O Si Si O O Si O O O Si O Si O O Si O O O O O Si O Si O Si Si O O Si Si Si O O O O O Si O O O O Si Si O O O O Hf Hf O Hf O O Hf O Hf O O Hf Hf O Hf O Hf O O O O O O Hf O O O O O Hf O Hf O O Hf Hf O O Hf O O O O O O O O O Hf O O O O Hf O O Hf Hf Hf O O Hf O Hf Hf O O O O O Hf O Sm O Sm Sm O O O O O Sm Sm O Sm O O O Sm Sm O O", "tags": "10000100011111010100010000011110100100011101110110011100100100010010101011121212111122212122221111112211112121212221212212112212111122222222112211111111111111111111", "positions_angstrom": [[5.401, 4.576, 9.998], [2.27, 1.735, 8.21], [4.449, 5.534, 6.012], [8.019, 7.15, 5.02], [8.524, 3.012, 6.244], [10.064, 5.189, 10.316], [5.318, 6.712, 5.271], [0.569, 9.319, 8.46], [6.514, 10.289, 7.51], [2.668, 0.704, 9.401], [1.76, 6.72, 12.444], [6.003, 8.737, 9.699], [0.556, 1.208, 11.42], [3.361, 1.904, 11.961], [6.81, 8.898, 8.327], [7.292, 4.176, 14.371], [5.598, 1.404, 5.647], [8.351, 9.033, 8.935], [6.651, 0.181, 5.912], [6.735, 7.722, 7.218], [9.37, 0.597, 7.663], [7.495, 7.368, 14.083], [8.494, 4.187, 7.357], [1.124, 5.967, 8.135], [9.398, 8.479, 6.711], [2.342, 7.92, 6.989], [1.857, 1.486, 6.622], [10.327, 3.612, 9.806], [3.69, 1.358, 10.458], [5.154, 5.456, 12.554], [7.741, 3.246, 13.048], [7.057, 4.287, 8.057], [9.358, 3.367, 13.105], [2.818, 5.676, 5.918], [5.484, 4.293, 8.402], [3.855, 3.411, 12.067], [4.62, 2.615, 6.145], [8.17, 0.663, 5.475], [8.886, 5.684, 6.941], [6.335, 8.212, 11.223], [0.234, 6.725, 13.062], [7.436, 9.04, 12.14], [1.88, 10.378, 6.39], [2.193, 8.236, 12.838], [10.075, 2.261, 10.643], [1.099, 5.548, 9.714], [4.791, 5.529, 7.608], [3.959, 4.569, 13.2], [8.767, 9.528, 14.618], [1.972, 9.331, 7.624], [1.638, 6.504, 6.669], [6.973, 1.885, 13.067], [10.4, 0.397, 12.631], [6.142, 5.234, 11.291], [9.27, 1.555, 6.34], [6.573, 7.714, 5.598], [1.828, 6.482, 10.811], [0.367, 1.914, 6.063], [4.869, 4.063, 5.412], [6.883, 6.656, 11.024], [4.868, 2.918, 7.746], [9.285, 6.987, 6.058], [3.149, 9.836, 8.616], [4.944, 8.206, 11.973], [9.59, 3.572, 8.385], [6.321, 9.27, 5.125], [7.417, 8.97, 13.835], [9.541, 9.507, 7.967], [1.371, 0.348, 10.339], [3.066, 2.214, 5.825], [1.456, 3.933, 9.697], [0.346, 6.641, 5.667], [4.723, 4.835, 19.786], [6.823, 7.186, 18.391], [0.827, 9.996, 18.096], [3.036, 0.734, 22.443], [0.69, 5.047, 17.907], [8.285, 9.825, 21.964], [4.76, 10.065, 19.651], [6.534, 7.42, 23.978], [1.378, 4.691, 19.82], [6.314, 3.453, 19.623], [0.348, 7.768, 15.882], [8.18, 4.595, 19.757], [10.035, 5.981, 22.454], [3.031, 4.607, 23.928], [8.288, 3.317, 23.551], [9.482, 5.263, 15.488], [4.786, 8.568, 23.548], [8.639, 8.258, 18.546], [1.286, 7.097, 22.162], [4.784, 1.852, 22.158], [4.786, 7.1, 22.16], [3.033, 9.858, 23.911], [1.332, 3.632, 15.659], [8.184, 9.802, 19.821], [9.229, 2.484, 15.869], [9.904, 0.396, 20.325], [6.627, 0.653, 20.286], [0.881, 0.119, 15.38], [10.034, 7.42, 23.977], [3.035, 5.98, 22.454], [3.071, 0.541, 20.332], [4.042, 7.558, 16.983], [8.169, 0.359, 18.088], [9.995, 5.464, 20.279], [6.534, 5.984, 22.451], [6.778, 1.846, 18.433], [10.039, 2.167, 23.971], [5.072, 0.865, 18.237], [8.285, 8.571, 23.549], [5.979, 7.843, 16.747], [8.29, 4.576, 21.971], [1.289, 1.851, 22.152], [1.281, 9.823, 21.964], [6.693, 5.929, 20.268], [6.538, 9.863, 23.92], [2.886, 6.003, 16.357], [4.791, 9.824, 21.965], [10.04, 4.609, 23.929], [1.247, 0.808, 19.587], [3.035, 2.164, 23.978], [7.792, 5.462, 17.867], [4.284, 3.82, 14.589], [4.781, 4.573, 21.972], [4.785, 3.316, 23.553], [0.727, 2.807, 19.664], [6.536, 4.61, 23.922], [2.468, 10.436, 16.684], [7.995, 4.027, 16.271], [0.882, 5.836, 16.086], [2.98, 5.808, 20.4], [8.284, 7.1, 22.16], [10.037, 0.732, 22.445], [6.535, 2.17, 23.974], [1.286, 8.567, 23.549], [6.535, 0.734, 22.446], [3.038, 7.417, 23.98], [10.035, 9.861, 23.919], [8.287, 1.851, 22.158], [1.964, 1.672, 17.748], [3.317, 3.877, 18.785], [1.288, 3.316, 23.55], [1.286, 4.572, 21.969], [0.218, 2.148, 14.28], [6.11, 9.831, 14.345], [8.75, 5.826, 13.442], [0.154, 2.888, 17.485], [7.396, 4.305, 11.809], [6.313, 8.709, 19.66], [3.302, 8.866, 15.588], [1.721, 2.064, 12.257], [4.002, 0.911, 13.048], [9.592, 9.377, 16.855], [4.09, 9.248, 13.52], [3.562, 9.087, 18.234], [3.345, 3.353, 16.591], [6.369, 2.731, 16.606], [4.896, 6.279, 18.428], [2.617, 5.542, 13.212], [0.316, 9.021, 13.874], [5.572, 1.593, 14.675], [8.584, 3.141, 18.364], [3.663, 1.276, 15.809]]}, "structure_after_r2SCAN": {"cell_angstrom": [10.5, 10.5, 29.0], "elements": "O O Si O O O O O O Si Si O Si Si Si O O O Si O O O Si O O O Si Si O O Si O O O Si O Si O O Si O O O O O Si O Si O Si Si O O Si Si Si O O O O O Si O O O O Si Si O O O O Hf Hf O Hf O O Hf O Hf O O Hf Hf O Hf O Hf O O O O O O Hf O O O O O Hf O Hf O O Hf Hf O O Hf O O O O O O O O O Hf O O O O Hf O O Hf Hf Hf O O Hf O Hf Hf O O O O O Hf O Sm O Sm Sm O O O O O Sm Sm O Sm O O O Sm Sm O O", "tags": "10000100011111010100010000011110100100011101110110011100100100010010101011121212111122212122221111112211112121212221212212112212111122222222112211111111111111111111", "positions_angstrom": [[5.31, 4.646, 9.963], [2.27, 1.735, 8.21], [4.449, 5.534, 6.012], [8.019, 7.15, 5.02], [8.524, 3.012, 6.244], [10.033, 5.17, 10.32], [5.318, 6.712, 5.271], [0.569, 9.319, 8.46], [6.514, 10.289, 7.51], [2.684, 0.704, 9.386], [1.699, 6.752, 12.375], [5.963, 8.734, 9.666], [0.564, 1.187, 11.376], [3.325, 1.982, 11.879], [6.81, 8.898, 8.327], [6.99, 4.034, 14.253], [5.598, 1.404, 5.647], [8.349, 9.028, 8.934], [6.651, 0.181, 5.912], [6.735, 7.722, 7.218], [9.37, 0.597, 7.663], [7.385, 7.487, 14.071], [8.494, 4.187, 7.357], [1.124, 5.967, 8.135], [9.398, 8.479, 6.711], [2.342, 7.92, 6.989], [1.857, 1.486, 6.622], [10.311, 3.592, 9.811], [3.705, 1.407, 10.402], [5.091, 5.528, 12.535], [7.584, 3.236, 12.902], [7.057, 4.287, 8.057], [9.181, 3.463, 12.987], [2.818, 5.676, 5.918], [5.484, 4.293, 8.402], [3.82, 3.491, 11.962], [4.62, 2.615, 6.145], [8.17, 0.663, 5.475], [8.886, 5.684, 6.941], [6.264, 8.267, 11.207], [0.2, 6.714, 13.052], [7.378, 9.11, 12.073], [1.88, 10.378, 6.39], [2.152, 8.256, 12.715], [10.054, 2.222, 10.607], [1.063, 5.537, 9.698], [4.791, 5.529, 7.608], [3.876, 4.624, 13.125], [8.712, 9.662, 14.488], [1.972, 9.331, 7.624], [1.638, 6.504, 6.669], [6.893, 1.836, 12.831], [10.428, 0.378, 12.587], [6.038, 5.299, 11.25], [9.27, 1.555, 6.34], [6.573, 7.714, 5.598], [1.774, 6.512, 10.75], [0.367, 1.914, 6.063], [4.869, 4.063, 5.412], [6.845, 6.704, 11.052], [4.868, 2.918, 7.746], [9.285, 6.987, 6.058], [3.149, 9.836, 8.616], [4.876, 8.261, 11.953], [9.59, 3.572, 8.385], [6.321, 9.27, 5.125], [7.367, 9.078, 13.761], [9.541, 9.507, 7.967], [1.399, 0.326, 10.318], [3.066, 2.214, 5.825], [1.433, 3.928, 9.692], [0.346, 6.641, 5.667], [4.298, 4.993, 19.777], [6.367, 7.315, 18.301], [0.449, 10.15, 18.115], [2.597, 0.86, 22.392], [0.274, 5.057, 17.862], [7.847, 9.951, 21.913], [4.357, 10.215, 19.603], [6.096, 7.546, 23.926], [0.955, 4.768, 19.776], [5.921, 3.61, 19.614], [0.042, 7.753, 15.951], [7.769, 4.764, 19.666], [9.597, 6.107, 22.403], [2.593, 4.733, 23.877], [7.85, 3.442, 23.5], [9.149, 5.284, 15.387], [4.348, 8.694, 23.497], [8.176, 8.376, 18.518], [0.848, 7.223, 22.111], [4.346, 1.978, 22.106], [4.347, 7.225, 22.108], [2.595, 9.983, 23.86], [1.036, 3.678, 15.629], [7.745, 9.927, 19.768], [8.782, 2.512, 15.759], [9.458, 0.516, 20.286], [6.19, 0.789, 20.239], [0.568, 0.292, 15.519], [9.595, 7.545, 23.926], [2.597, 6.106, 22.403], [2.681, 0.644, 20.307], [3.583, 7.619, 16.92], [7.743, 0.518, 18.06], [9.578, 5.586, 20.22], [6.096, 6.11, 22.4], [6.364, 2.017, 18.428], [9.601, 2.293, 23.92], [4.643, 1.041, 18.189], [7.847, 8.697, 23.498], [5.494, 7.913, 16.617], [7.852, 4.702, 21.92], [0.851, 1.977, 22.101], [0.842, 9.949, 21.913], [6.276, 6.094, 20.19], [6.099, 9.989, 23.869], [2.539, 6.009, 16.295], [4.352, 9.95, 21.914], [9.602, 4.735, 23.878], [0.843, 0.876, 19.626], [2.597, 2.29, 23.926], [7.373, 5.618, 17.773], [4.111, 3.866, 14.511], [4.343, 4.699, 21.921], [4.346, 3.442, 23.502], [0.344, 2.876, 19.641], [6.098, 4.736, 23.871], [2.232, 10.569, 16.719], [7.651, 4.129, 16.196], [0.538, 5.801, 16.06], [2.534, 5.945, 20.351], [7.846, 7.226, 22.109], [9.599, 0.858, 22.393], [6.097, 2.296, 23.922], [0.847, 8.693, 23.498], [6.097, 0.86, 22.395], [2.6, 7.543, 23.929], [9.596, 9.987, 23.868], [7.848, 1.977, 22.107], [1.766, 1.747, 17.787], [2.933, 3.982, 18.818], [0.85, 3.442, 23.499], [0.847, 4.698, 21.918], [-0.012, 2.172, 14.211], [6.088, 9.943, 14.32], [8.597, 5.906, 13.211], [-0.205, 2.794, 17.406], [7.262, 4.321, 11.692], [5.868, 8.85, 19.567], [2.744, 8.892, 15.498], [1.692, 2.123, 12.156], [3.947, 1.007, 12.979], [9.229, 9.483, 16.798], [4.02, 9.336, 13.579], [3.195, 9.21, 18.159], [3.168, 3.375, 16.609], [5.919, 2.978, 16.646], [4.444, 6.42, 18.386], [2.551, 5.578, 13.122], [0.41, 9.019, 14.015], [5.503, 1.786, 14.593], [8.173, 3.299, 18.279], [3.437, 1.248, 15.686]]}, "notes_on_the_results": {"known_limit": "Where our DFT code holds a lanthanide's 4f shell in the core, it uses pslibrary's PAW files with an added f projector. That projector was set by agreement with VASP, so a repeat in VASP isn't wholly independent. "}, "run_times": ["melt and quench of 2 cells with the learned potential PET-MAD, 64 runs (164 atoms): 2,172 to 5,386 s each on 4 vCPUs (AMD EPYC, Intel Xeon).", "r²SCAN relaxation in our DFT code, 128 runs (164 atoms): 154 to 1,190 s each on 16 vCPUs (AMD EPYC, Intel Xeon).", "HSE06 single point in our DFT code, 4 runs (164 atoms): 457 to 624 s each on 16 vCPUs (AMD EPYC)."]}